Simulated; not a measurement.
{"formula": "ThRh3", "space_group": "Pm-3m", "property": "optical response and colour of a metal", "method": {"name": "r²SCAN", "program": "dft", "known_error": "In our tests on 21 metals, its reflectance near 633 nm missed the measured one by 4 percentage points in the median, but by 19 to 28 in copper, TiN and AuAl₂, and in an earlier test by 38 in VN."}, "notes": ["The spectrum is that of independent particles, without local fields or spin–orbit coupling. The free electrons' damping isn't calculated, but taken as 0.1 eV. The transitions between bands are smeared by 0.1 eV, and their lifetimes, which would smooth peaks and dips, are left out.", "A reflectance is a flat surface's at normal incidence, and the colour is that of its mirror reflection in daylight. They and ε are means over polarisations. The film is free-standing and has that mean ε, and the sunlight is AM1.5G. The sphere is far smaller than the wavelength, and a value for a range is a mean over photon energy. The dip is the lowest clear local minimum from 390 to 750 nm, and its place is only rough.", "The lowest plasmon is taken as the first energy at which ε₁ rises through zero with an ε₂ under 2, or under 5 if that zero is sharp. The strongest peak of energy loss can lie far higher."], "caution": "The crystal's structure or ground state is in some doubt; see the notes after the results.", "structure": {"cell": {"a": 4.103}, "sites": [["Th", "1a", 0, 0, 0], ["Rh", "3c", 0, 0.5, 0.5]], "relaxed_in": "r²SCAN", "starting_structure": "a measured one from the Crystallography Open Database"}, "values": {"unscreened_plasma_energy_of_free_electrons_eV": 5.79, "lowest_plasmon_eV": 2.61, "interband_onset_eV": null, "width_of_clear_window_above_plasmon_eV": 0.0, "reflectance_percent": {"450 nm": 17, "550 nm": 69, "633 nm": 72, "650 nm": 73}, "permittivity_at_633_nm": {"ε1": -16, "ε2": 18}, "dip_in_reflectance": {"wavelength_nm": 460, "reflectance_percent": 13}, "interband_ε2": {"0.5 eV": 17, "0.75 eV": 42, "1 eV": 33, "1.25 eV": 36, "1.5 eV": 52, "2 eV": 16, "3 eV": 6.3, "5 eV": 21}, "plasmonic_quality_−ε1/ε2_at_633_nm": 0.88, "colour_CIELAB": {"L*": 85, "a*": -10, "b*": 50, "C*": 51}, "sunlight_absorbed_by_an_opaque_piece_percent": 37, "daylight_through_a_10_nm_film_percent": 38, "absorption_of_a_small_sphere_in_water_um2_per_um3": {"400 to 700 nm": 19, "700 to 1350 nm": 3.3}, "mean_interband_ε2_from_800_to_2500_nm": 37}, "ground_state": {"method": "r²SCAN", "program": "dft", "energy_above_hull_meV_per_atom": 0, "magnetic_order": "none"}, "notes_on_the_results": {"notes": ["The mean ε₁ first rises through zero at 1.12 eV, but with an ε₂ of 32 that is too damped to count as a plasmon. The lowest zero that is sharp, or has little loss, is the plasmon at 2.61 eV.", "Up to 8 eV, the mean ε₂ of the transitions between bands has local peaks of 42 at 0.8 eV, 53 at 1.4 eV and 21 at 4.6 eV. It is already over 1 at 0.3 eV, the lowest energy that is looked at, so no onset is given. It is over 1 at the plasmon, so no clear window, in which it would stay under 1, opens there.", "Between 0.5 and 5 eV, a small sphere of it in water absorbs with its most prominent peak at 2.52 eV, where its cross-section for each volume is 67 μm² per μm³ and ε is −2.6 + 3.8i. The sphere's plasmon needs ε₁ near −3.5 and a small ε₂.", "The remaining notes are on the crystal's structure and ground state.", "Learned potentials relaxed some other structures of this formula and put them higher, and DFT didn't calculate them, so one may still be lower."]}, "run_times": {"this_property": ["r²SCAN single point with independent-particle optics (4 atoms, 864 k-points, 49 empty bands): 1.8 min on 4 vCPUs (AMD EPYC)."]}}